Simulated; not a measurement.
{"formula": "Pt2MnGe", "space_group": "Cmcm", "property": "relaxed structure and formation energy", "method": {"name": "r²SCAN", "program": "our DFT code", "known_error": "On magnetic metals in our tests, it missed measured formation enthalpies by 0.08 eV per atom and volumes by 2% on average. Its competing phases and elements may have used any of our builds. Put on one zero, their energies agreed within 0.13 meV per atom in nine of ten, but about one magnetic run in fifty ended in another state."}, "notes": ["A learned potential took the relaxation's first steps, and DFT finished it. No distortion of lower symmetry was looked for, except any that an order of spins or orbitals brings, so the crystal may be unstable against one.", "The values with spin–orbit coupling rest on a further run, with no atom moved and the spins started along c. All the others leave it out. In our tests on six compounds, our DFT code and VASP differed by 0.01 eV per atom on average in the coupling's effect on the formation energy.", "The hull is built from a list of measured and predicted phases of these elements, in the same method. Most of those were relaxed by a learned potential and then loosely by DFT, which in a few left the potential's cell as it was.", "In our tests the cohesive energies of 22 transition metals missed by 0.4 eV per atom on average, and a compound carries its elements' errors in proportion.", "The states at the Fermi level are averaged over about 0.1 eV.", "The formation energy is relative to fcc Pt, antiferromagnetic δ-Mn (lower in r²SCAN than its usual form) and diamond Ge.", "r²SCAN can give a metal moments that are too large, or that the real one lacks, and can choose the wrong order."], "caution": "Some of these results are doubtful; see the notes after them.", "values": {"formation_energy_eV_per_atom": -0.536, "energy_above_hull_meV_per_atom": 79, "cohesive_energy_eV_per_atom": 5.15, "band_gap_eV": 0.0, "states_at_fermi_level_per_eV_per_atom": 0.25, "unenhanced_sommerfeld_coefficient_mJ_per_K2_per_mol_of_atoms": 0.6, "density_g_per_cm3": 13.74, "volume_Å3_per_atom": 15.65, "magnetic_order": "ferromagnetic", "kind_of_order_is_decided_in_this_method": false, "net_moment_μB_per_formula_unit": 4.28, "formation_energy_with_spin_orbit_eV_per_atom": -0.505, "band_gap_with_spin_orbit_eV": 0.0, "states_at_fermi_level_with_spin_orbit_per_eV_per_atom": 0.26, "dimensions_of_bonding": 3, "is_polar": false, "nearest_neighbours_Å": {"Pt–Ge": 2.47, "Pt–Mn": 2.78}, "neighbours": {"Pt": "3 Ge (1 at 2.47 and 2 at 2.55 Å), 4 Pt (1 at 2.75, 1 at 2.93 and 2 at 3.13 Å) and 4 Mn (2 at 2.78 and 2 at 2.86 Å)", "Mn": "8 Pt (4 at 2.78 and 4 at 2.86 Å) and 3 Ge (1 at 2.88 and 2 at 2.91 Å)", "Ge": "6 Pt (2 at 2.47 and 4 at 2.55 Å) and 3 Mn (1 at 2.88 and 2 at 2.91 Å)"}, "shortest_distances_of_other_pairs_Å": {"Mn–Mn": 3.37, "Ge–Ge": 3.37}, "lowest_mixture_of_other_formulas": [{"formula": "PtGe", "space_group": "Pnma", "share_of_atoms": 0.5, "formation_energy_eV_per_atom": -0.471, "structure_is_from": "the Materials Project"}, {"formula": "MnPt", "space_group": "P4/mmm", "share_of_atoms": 0.5, "formation_energy_eV_per_atom": -0.76, "structure_is_from": "the Materials Project"}], "energy_above_that_mixture_meV_per_atom": 79}, "structure": {"cell": {"a": 3.367, "b": 10.52, "c": 7.067}, "sites": [["Pt", "8f", 0, 0.1277, 0.0427], ["Mn", "4c", 0, 0.4704, 0.25], ["Ge", "4c", 0, 0.7443, 0.25]], "relaxed_in": "r²SCAN", "before_relaxation": {"source": "a calculated one from the Alexandria database", "space_group": "Cmcm", "cell": {"a": 3.369, "b": 10.592, "c": 7.121}, "sites": [["Pt", "8f", 0, 0.1266, 0.0423], ["Mn", "4c", 0, 0.4701, 0.25], ["Ge", "4c", 0, 0.7449, 0.25]]}}, "notes_on_the_results": {"notes": ["Another structure of this formula, one built by analogy with a form of Pt₂NiGe, in space group Fmmm, lies 71 meV per atom above the crystal.", "The magnetic order is undecided, since the lowest states are too close to rank with confidence."]}, "run_times": {"relaxation_and_ground_state": ["The learned potential PET-OMat, first guess at the structure, which DFT may not use (8 atoms): 9 s on 4 vCPUs (Intel Xeon).", "Our DFT code, r²SCAN single point, 5 runs (8 atoms, spin-polarised): from 13 s (96 k-points) to 28 s (288 k-points, light settings) on 4 vCPUs (Intel Xeon), summing to 1.7 min.", "Our DFT code, r²SCAN single point, 11 runs (spin-polarised): from 5 s (16 atoms, 144 k-points, light settings) to 34 s (32 atoms, 80 k-points, light settings) on 16 vCPUs, summing to 2.6 min.", "Our DFT code, r²SCAN relaxation, 3 runs (spin-polarised): from 13 s (8 atoms, 288 k-points, 6 steps) to 22 s (16 atoms, 400 k-points, 4 steps) on 16 vCPUs (AMD EPYC), summing to 49 s.", "Our DFT code, r²SCAN single point with band energies (8 atoms, 800 k-points, bands at 301 k-points, spin-polarised): 19 s on 16 vCPUs (AMD EPYC).", "Our DFT code, r²SCAN single point with density of states (8 atoms, 144 k-points, 1,152-point k-mesh for the density of states, spin-polarised): 10 s on 16 vCPUs (AMD EPYC).", "Our DFT code, r²SCAN+SOC single point with density of states (8 atoms, 144 k-points, 1,152-point k-mesh for the density of states): 22 s on 16 vCPUs (AMD EPYC).", "Together these used 75 vCPU-minutes."]}}